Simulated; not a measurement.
{"material": "amorphous Nb₀.₆Sc₀.₄O₁.₈N₀.₂ on InAs", "family": "amorphous insulators on silicon, germanium and other cubic channels", "design": {"channel": "InAs", "host": "Nb", "guest": "Sc", "share": 0.4, "nitrogen": 0.1}, "what": "one periodic stack of amorphous Nb₀.₆Sc₀.₄O₁.₈N₀.₂ and InAs(001), with two interfaces", "formula": "In48Nb30Sc20As40N12O99", "method": "A stack is periodic, with two abrupt interfaces on InAs(001), and has no native oxide, interlayer, hydrogen or fixed charge. Both of the channel's faces end in In. The insulator has just enough extra anions to take the electrons of the faces' cut bonds. The insulator was melted and quenched between the faces by the learned potential PET-MAD, with every mass set to 25 u, under restraints that keep the channel whole, its back bonds free of anions, the anions apart and the film unpolarised. Then r²SCAN relaxed it for up to about eight steps at one k-point, with the channel's inner planes held, and lined up the two sides by the potentials at their atoms. The insulator's edges are medians over 6 cells of the glass alone, which PET-MAD quenched and r²SCAN relaxed. They are from PBE0 with 1/ε∞ of exact exchange, in one snapshot of PET-MAD's zero-point and 300 K vibrations. The channel's edges are HSE06's at r²SCAN's lattice, with the valence edge raised as spin–orbit coupling raises r²SCAN's. The code is our DFT code, but for the channel's lattice and spin–orbit shift and the glass's ε∞, which are VASP's.", "check_against_measurements": {"summary": "This method failed its check, against internal photoemission from one group on 12 channels and photoemission from seven groups on silicon. Between channels, a change in the insulator's conduction edge over the channel's valence edge was 0.68 eV off (root mean square), where 0.5 was allowed and predicting no change gives 0.70. A change of insulator was 0.69 eV off for electrons, against 0.64, and 0.87 for holes, against 0.92. Without silica, both were about twice as far off as predicting no change. Against internal photoemission, the conduction edges of insulators other than silica lay 0.5 eV too low on silicon, on average, and 0.5 eV too high on germanium. Barriers for holes were 0.7 eV too high on average, and Al₂O₃'s and HfO₂'s on silicon 0.9 to 2.3 eV too high. Nine of the alloy channels weren't compared, SiGe among them. The channel's gap, which the barrier for electrons subtracts, is unchecked, as are the density, the permittivity and the bonds.", "properties": {}}, "caveats": ["The potential feels no long-range field, and it sets where the ions near the interface end up, and so the interface's dipole. Melting eight pairs again in r²SCAN moved their mean barriers by up to 0.7 eV, and the standard errors leave that out.", "A stack has a gap if r²SCAN gives it over 0.3 eV at its one k-point. The others are averaged in, and the mean is unsound if they are the majority.", "By our own rule, a cell is partly crystallised if its cations' strongest Bragg peak is over half a perfect crystal's. Glassy ones have 0.15 to 0.4 of it, and some lie between.", "The hybrid's gaps of these glasses can miss those of real films by about 2 eV either way. Silica's is 9.9 eV against a measured 8.9 (Afanas'ev and Stesmans, 2000)."], "this_stack": {"electron_barrier_ev": 2.178, "hole_barrier_ev": 2.356, "r2scan_gap_at_one_k_point_ev": 1.04}, "mean_of_all_stacks": {"electron_barrier_ev": 2.136, "hole_barrier_ev": 2.397, "percent_with_a_gap": 100.0}, "partly_crystallised": false, "strongest_bragg_peak_of_the_cations": 0.229, "mean_atom_of_the_channel_faces": {"bonds_to_insulator_anions": 2.375, "bonds_to_insulator_cations": 0.188, "bonds_along_the_face": 0.0, "share_with_under_four_bonds": 0.0}, "largest_force_left_ev_angstrom": 0.321, "quench_ps": 13.8, "structure_from_learned_potential": {"lattice_angstrom": [[12.219, 0.0, 0.0], [0.0, 12.219, 0.0], [0.0, 0.0, 35.15]], "sites_fractional": [["In", 0.9836, 0.0109, 0.4233], ["In", 0.2347, 0.252, 0.4365], ["In", 0.0288, 0.5175, 0.4219], ["In", 0.2508, 0.7782, 0.4417], ["In", 0.4886, 0.9791, 0.433], ["In", 0.743, 0.3348, 0.4412], ["In", 0.4947, 0.4918, 0.4348], ["In", 0.7045, 0.6987, 0.4425], ["As", 0.135, 0.3711, 0.3842], ["As", 0.3772, 0.1309, 0.3956], ["As", 0.1226, 0.8787, 0.3905], ["As", 0.3753, 0.6403, 0.3935], ["As", 0.6219, 0.3945, 0.3838], ["As", 0.8532, 0.1573, 0.3946], ["As", 0.6263, 0.8602, 0.3927], ["As", 0.8684, 0.6314, 0.3929], ["In", 0.9942, 0.2465, 0.3472], ["In", 0.2525, 0.0045, 0.3486], ["In", 0.0007, 0.7529, 0.347], ["In", 0.2628, 0.5123, 0.3475], ["In", 0.4994, 0.2486, 0.3473], ["In", 0.7498, 0.0038, 0.3507], ["In", 0.499, 0.7483, 0.3468], ["In", 0.7591, 0.5091, 0.3442], ["As", 0.125, 0.125, 0.3042], ["As", 0.375, 0.375, 0.3042], ["As", 0.125, 0.625, 0.3042], ["As", 0.375, 0.875, 0.3042], ["As", 0.625, 0.125, 0.3042], ["As", 0.875, 0.375, 0.3042], ["As", 0.625, 0.625, 0.3042], ["As", 0.875, 0.875, 0.3042], ["In", 0.0, 0.0, 0.2607], ["In", 0.25, 0.25, 0.2607], ["In", 0.0, 0.5, 0.2607], ["In", 0.25, 0.75, 0.2607], ["In", 0.5, 0.0, 0.2607], ["In", 0.75, 0.25, 0.2607], ["In", 0.5, 0.5, 0.2607], ["In", 0.75, 0.75, 0.2607], ["As", 0.125, 0.375, 0.2173], ["As", 0.375, 0.125, 0.2173], ["As", 0.125, 0.875, 0.2173], ["As", 0.375, 0.625, 0.2173], ["As", 0.625, 0.375, 0.2173], ["As", 0.875, 0.125, 0.2173], ["As", 0.625, 0.875, 0.2173], ["As", 0.875, 0.625, 0.2173], ["In", 0.0, 0.25, 0.1738], ["In", 0.25, 0.0, 0.1738], ["In", 0.0, 0.75, 0.1738], ["In", 0.25, 0.5, 0.1738], ["In", 0.5, 0.25, 0.1738], ["In", 0.75, 0.0, 0.1738], ["In", 0.5, 0.75, 0.1738], ["In", 0.75, 0.5, 0.1738], ["As", 0.125, 0.125, 0.1304], ["As", 0.375, 0.375, 0.1304], ["As", 0.125, 0.625, 0.1304], ["As", 0.375, 0.875, 0.1304], ["As", 0.625, 0.125, 0.1304], ["As", 0.875, 0.375, 0.1304], ["As", 0.625, 0.625, 0.1304], ["As", 0.875, 0.875, 0.1304], ["In", 0.0053, 0.9913, 0.0877], ["In", 0.2581, 0.25, 0.0841], ["In", 0.9995, 0.4987, 0.0872], ["In", 0.2463, 0.7582, 0.0869], ["In", 0.4902, 0.0082, 0.0854], ["In", 0.7469, 0.2522, 0.0861], ["In", 0.5035, 0.4916, 0.0872], ["In", 0.7555, 0.7494, 0.0875], ["As", 0.1277, 0.3774, 0.0433], ["As", 0.3703, 0.1266, 0.0308], ["As", 0.1252, 0.879, 0.0384], ["As", 0.3676, 0.6213, 0.0482], ["As", 0.6031, 0.3515, 0.0419], ["As", 0.8756, 0.1127, 0.0469], ["As", 0.631, 0.8851, 0.0482], ["As", 0.8787, 0.6237, 0.0418], ["In", 0.0069, 0.236, 0.0073], ["In", 0.2011, 0.0379, 0.9895], ["In", 0.0204, 0.7291, 0.9969], ["In", 0.2302, 0.5246, 0.0008], ["In", 0.5119, 0.1887, 0.974], ["In", 0.7368, 0.0159, 0.0], ["In", 0.52, 0.7315, 0.0154], ["In", 0.7241, 0.5001, 0.0119], ["O", 0.0011, 0.2423, 0.5119], ["O", 0.6941, 0.2435, 0.7361], ["O", 0.8237, 0.9513, 0.4477], ["Sc", 0.1191, 0.5877, 0.5717], ["O", 0.8184, 0.5523, 0.5522], ["O", 0.8094, 0.6067, 0.9183], ["O", 0.3751, 0.3229, 0.5602], ["Nb", 0.913, 0.5295, 0.5089], ["O", 0.6299, 0.6283, 0.9876], ["Sc", 0.4108, 0.4255, 0.805], ["O", 0.2126, 0.2551, 0.4988], ["O", 0.5799, 0.6976, 0.646], ["O", 0.3502, 0.4297, 0.9743], ["O", 0.7277, 0.8126, 0.8035], ["Sc", 0.0126, 0.1457, 0.9061], ["Nb", 0.5416, 0.2644, 0.8753], ["O", 0.2009, 0.7243, 0.5886], ["O", 0.5159, 0.5289, 0.9162], ["Nb", 0.8723, 0.5973, 0.8724], ["O", 0.0284, 0.964, 0.4809], ["O", 0.1925, 0.7677, 0.8944], ["Nb", 0.1758, 0.3621, 0.8594], ["O", 0.5627, 0.0779, 0.5925], ["Nb", 0.5391, 0.8878, 0.6729], ["Sc", 0.7011, 0.2016, 0.6009], ["O", 0.1266, 0.2689, 0.6619], ["O", 0.9558, 0.8368, 0.9569], ["O", 0.7039, 0.4323, 0.9515], ["Sc", 0.46, 0.9802, 0.8465], ["O", 0.6173, 0.2503, 0.547], ["N", 0.3256, 0.1416, 0.6087], ["O", 0.3007, 0.5713, 0.9147], ["O", 0.817, 0.3129, 0.5701], ["O", 0.4482, 0.2046, 0.5019], ["Nb", 0.2468, 0.5343, 0.4797], ["O", 0.397, 0.62, 0.5691], ["O", 0.476, 0.469, 0.6162], ["O", 0.4293, 0.7951, 0.5363], ["Sc", 0.5718, 0.0946, 0.5304], ["Sc", 0.7662, 0.716, 0.5364], ["O", 0.2559, 0.9874, 0.9378], ["O", 0.1865, 0.8153, 0.499], ["Nb", 0.1706, 0.1753, 0.6233], ["Sc", 0.6915, 0.0627, 0.9167], ["O", 0.6817, 0.3782, 0.62], ["O", 0.6182, 0.7581, 0.9094], ["O", 0.6646, 0.4508, 0.6904], ["O", 0.1017, 0.1364, 0.4473], ["Sc", 0.3174, 0.1827, 0.537], ["Sc", 0.3576, 0.7657, 0.5899], ["O", 0.3642, 0.9017, 0.4624], ["O", 0.8756, 0.3309, 0.9879], ["N", 0.6936, 0.1712, 0.9691], ["Nb", 0.744, 0.6452, 0.7938], ["O", 0.8621, 0.4452, 0.8626], ["Sc", 0.1331, 0.8755, 0.6074], ["O", 0.8893, 0.3028, 0.7057], ["O", 0.4639, 0.8237, 0.9702], ["N", 0.1237, 0.6216, 0.9656], ["Sc", 0.3107, 0.9079, 0.5168], ["O", 0.8413, 0.3433, 0.7976], ["O", 0.7798, 0.8002, 0.5897], ["Sc", 0.8673, 0.9636, 0.5685], ["Sc", 0.9429, 0.2073, 0.5669], ["N", 0.4191, 0.8728, 0.8915], ["O", 0.0591, 0.4207, 0.8222], ["O", 0.0588, 0.5498, 0.6798], ["Nb", 0.532, 0.8835, 0.9294], ["O", 0.1592, 0.6202, 0.4443], ["Sc", 0.0309, 0.8192, 0.5171], ["Nb", 0.3534, 0.4683, 0.5784], ["Nb", 0.5227, 0.3372, 0.5168], ["O", 0.1125, 0.2363, 0.5786], ["N", 0.6463, 0.6932, 0.7511], ["O", 0.0006, 0.4423, 0.5528], ["O", 0.1165, 0.2307, 0.8746], ["O", 0.9739, 0.0634, 0.5415], ["O", 0.8373, 0.1079, 0.5958], ["O", 0.7293, 0.0252, 0.5351], ["O", 0.6154, 0.6656, 0.549], ["O", 0.8646, 0.0507, 0.9172], ["O", 0.2305, 0.4897, 0.6059], ["Nb", 0.4158, 0.0239, 0.5985], ["O", 0.2899, 0.9847, 0.8495], ["Nb", 0.4914, 0.6524, 0.5213], ["O", 0.5999, 0.0215, 0.4779], ["O", 0.4997, 0.8335, 0.7185], ["O", 0.8542, 0.8227, 0.8768], ["O", 0.2888, 0.9176, 0.5817], ["O", 0.4379, 0.5609, 0.7797], ["O", 0.8555, 0.8576, 0.5206], ["Nb", 0.8108, 0.4447, 0.5993], ["O", 0.4809, 0.1435, 0.8533], ["O", 0.6747, 0.2623, 0.8256], ["O", 0.5292, 0.0366, 0.679], ["Nb", 0.5768, 0.5285, 0.651], ["N", 0.8919, 0.4059, 0.6419], ["O", 0.5623, 0.6223, 0.4701], ["O", 0.9068, 0.1761, 0.8484], ["N", 0.5971, 0.3697, 0.4731], ["O", 0.2115, 0.0521, 0.522], ["O", 0.4374, 0.8814, 0.6298], ["O", 0.67, 0.8008, 0.4918], ["O", 0.6782, 0.9626, 0.7352], ["O", 0.4837, 0.5551, 0.6896], ["O", 0.3039, 0.365, 0.8902], ["Nb", 0.002, 0.6664, 0.655], ["O", 0.6909, 0.4938, 0.777], ["O", 0.8496, 0.4262, 0.4757], ["Sc", 0.6984, 0.8173, 0.8625], ["Nb", 0.7682, 0.3302, 0.6763], ["Sc", 0.6619, 0.1045, 0.7053], ["Nb", 0.7374, 0.9382, 0.4892], ["Nb", 0.735, 0.7365, 0.6352], ["O", 0.331, 0.426, 0.4552], ["O", 0.1219, 0.4769, 0.8913], ["Nb", 0.776, 0.2988, 0.9506], ["O", 0.0085, 0.6492, 0.882], ["O", 0.8891, 0.2782, 0.9114], ["O", 0.4176, 0.0354, 0.5428], ["N", 0.7162, 0.1929, 0.6601], ["O", 0.9886, 0.6167, 0.6063], ["Sc", 0.646, 0.6057, 0.9325], ["O", 0.6873, 0.8745, 0.6581], ["O", 0.0217, 0.6492, 0.5237], ["Nb", 0.4001, 0.436, 0.9252], ["O", 0.6253, 0.9604, 0.8742], ["O", 0.7261, 0.5806, 0.6221], ["O", 0.6987, 0.235, 0.8929], ["O", 0.0133, 0.4387, 0.7428], ["Nb", 0.1053, 0.3698, 0.5198], ["O", 0.8294, 0.6469, 0.4866], ["O", 0.7211, 0.6447, 0.8481], ["O", 0.1133, 0.0386, 0.6274], ["O", 0.5288, 0.0428, 0.9371], ["O", 0.0876, 0.7904, 0.6541], ["Nb", 0.9526, 0.4546, 0.7892], ["O", 0.0147, 0.8697, 0.5711], ["O", 0.5028, 0.3909, 0.8509], ["Nb", 0.1582, 0.6198, 0.9125], ["O", 0.8542, 0.7127, 0.6681], ["Nb", 0.8208, 0.2872, 0.8564], ["O", 0.4708, 0.4867, 0.5269], ["Nb", 0.6739, 0.3344, 0.7782], ["Nb", 0.0791, 0.1001, 0.5004], ["Sc", 0.0196, 0.3861, 0.6869], ["O", 0.7066, 0.928, 0.949], ["Nb", 0.2654, 0.9067, 0.8935], ["O", 0.0547, 0.9759, 0.8954], ["Nb", 0.616, 0.848, 0.7638], ["N", 0.4878, 0.2902, 0.9254], ["O", 0.0748, 0.1407, 0.9632], ["Sc", 0.5505, 0.55, 0.7433], ["N", 0.0683, 0.4545, 0.4788], ["O", 0.5269, 0.3602, 0.7686], ["Nb", 0.9281, 0.9098, 0.9126], ["N", 0.2257, 0.4829, 0.5326], ["N", 0.8921, 0.603, 0.7969], ["O", 0.3456, 0.6458, 0.4867], ["O", 0.2654, 0.3661, 0.8159], ["O", 0.5166, 0.8986, 0.7995]]}, "structure_after_r2scan": {"lattice_angstrom": [[12.219, 0.0, 0.0], [0.0, 12.219, 0.0], [0.0, 0.0, 35.15]], "sites_fractional": [["In", 0.9827, 0.0084, 0.4255], ["In", 0.2367, 0.2489, 0.4383], ["In", 0.0315, 0.5145, 0.4233], ["In", 0.2509, 0.7764, 0.4435], ["In", 0.4909, 0.9744, 0.4348], ["In", 0.7415, 0.3255, 0.4428], ["In", 0.4968, 0.4842, 0.4371], ["In", 0.7056, 0.6904, 0.4449], ["As", 0.1371, 0.368, 0.3854], ["As", 0.3789, 0.128, 0.3971], ["As", 0.1227, 0.8778, 0.3919], ["As", 0.3764, 0.6364, 0.3957], ["As", 0.6242, 0.3923, 0.3848], ["As", 0.8524, 0.1543, 0.3957], ["As", 0.6288, 0.8553, 0.3943], ["As", 0.8699, 0.629, 0.3949], ["In", 0.9933, 0.2467, 0.348], ["In", 0.2525, 0.0038, 0.3494], ["In", 0.0008, 0.7526, 0.3478], ["In", 0.2627, 0.5117, 0.3484], ["In", 0.4993, 0.2482, 0.3482], ["In", 0.7478, 0.0018, 0.3517], ["In", 0.4981, 0.7472, 0.348], ["In", 0.7594, 0.5092, 0.3449], ["As", 0.125, 0.125, 0.3042], ["As", 0.375, 0.375, 0.3042], ["As", 0.125, 0.625, 0.3042], ["As", 0.375, 0.875, 0.3042], ["As", 0.625, 0.125, 0.3042], ["As", 0.875, 0.375, 0.3042], ["As", 0.625, 0.625, 0.3042], ["As", 0.875, 0.875, 0.3042], ["In", 0.0, 0.0, 0.2607], ["In", 0.25, 0.25, 0.2607], ["In", 0.0, 0.5, 0.2607], ["In", 0.25, 0.75, 0.2607], ["In", 0.5, 0.0, 0.2607], ["In", 0.75, 0.25, 0.2607], ["In", 0.5, 0.5, 0.2607], ["In", 0.75, 0.75, 0.2607], ["As", 0.125, 0.375, 0.2173], ["As", 0.375, 0.125, 0.2173], ["As", 0.125, 0.875, 0.2173], ["As", 0.375, 0.625, 0.2173], ["As", 0.625, 0.375, 0.2173], ["As", 0.875, 0.125, 0.2173], ["As", 0.625, 0.875, 0.2173], ["As", 0.875, 0.625, 0.2173], ["In", 0.0, 0.25, 0.1738], ["In", 0.25, 0.0, 0.1738], ["In", 0.0, 0.75, 0.1738], ["In", 0.25, 0.5, 0.1738], ["In", 0.5, 0.25, 0.1738], ["In", 0.75, 0.0, 0.1738], ["In", 0.5, 0.75, 0.1738], ["In", 0.75, 0.5, 0.1738], ["As", 0.125, 0.125, 0.1304], ["As", 0.375, 0.375, 0.1304], ["As", 0.125, 0.625, 0.1304], ["As", 0.375, 0.875, 0.1304], ["As", 0.625, 0.125, 0.1304], ["As", 0.875, 0.375, 0.1304], ["As", 0.625, 0.625, 0.1304], ["As", 0.875, 0.875, 0.1304], ["In", 0.0086, 0.9878, 0.0875], ["In", 0.2602, 0.2467, 0.0837], ["In", 0.0, 0.4975, 0.0869], ["In", 0.2503, 0.7545, 0.0866], ["In", 0.4936, 0.0035, 0.0843], ["In", 0.7473, 0.2513, 0.086], ["In", 0.5068, 0.488, 0.087], ["In", 0.7568, 0.7475, 0.0865], ["As", 0.1291, 0.375, 0.0436], ["As", 0.3696, 0.1186, 0.031], ["As", 0.1277, 0.8727, 0.0387], ["As", 0.3706, 0.6165, 0.0481], ["As", 0.6013, 0.3443, 0.0418], ["As", 0.8796, 0.1132, 0.0481], ["As", 0.6338, 0.8816, 0.0454], ["As", 0.8762, 0.6163, 0.0409], ["In", 0.0059, 0.2372, 0.0066], ["In", 0.1946, 0.0336, 0.9895], ["In", 0.0257, 0.7167, 0.9984], ["In", 0.2361, 0.5165, 0.0006], ["In", 0.5165, 0.1706, 0.9744], ["In", 0.7509, 0.0112, 0.0], ["In", 0.5209, 0.7261, 0.0137], ["In", 0.7249, 0.4882, 0.0096], ["O", 0.0049, 0.2358, 0.5148], ["O", 0.6785, 0.2352, 0.7376], ["O", 0.8246, 0.9516, 0.4509], ["Sc", 0.1181, 0.5829, 0.5729], ["O", 0.8202, 0.542, 0.5561], ["O", 0.804, 0.5989, 0.9231], ["O", 0.3766, 0.3157, 0.5627], ["Nb", 0.9121, 0.5182, 0.5112], ["O", 0.6272, 0.6165, 0.9874], ["Sc", 0.3977, 0.4281, 0.8075], ["O", 0.2147, 0.2498, 0.501], ["O", 0.5819, 0.6986, 0.6487], ["O", 0.3477, 0.4206, 0.9717], ["O", 0.732, 0.8032, 0.8028], ["Sc", 0.0091, 0.1339, 0.9056], ["Nb", 0.5326, 0.2459, 0.875], ["O", 0.2022, 0.7168, 0.5899], ["O", 0.5077, 0.5127, 0.9145], ["Nb", 0.8666, 0.5797, 0.8776], ["O", 0.0331, 0.9574, 0.4823], ["O", 0.1826, 0.7602, 0.8963], ["Nb", 0.1577, 0.3547, 0.8607], ["O", 0.5661, 0.0761, 0.5955], ["Nb", 0.544, 0.8747, 0.6737], ["Sc", 0.7063, 0.1931, 0.6045], ["O", 0.1192, 0.2571, 0.6654], ["O", 0.9679, 0.826, 0.9592], ["O", 0.6964, 0.4194, 0.9506], ["Sc", 0.4346, 0.9644, 0.8439], ["O", 0.6237, 0.244, 0.5487], ["N", 0.3261, 0.131, 0.6139], ["O", 0.2901, 0.5535, 0.9098], ["O", 0.8212, 0.3056, 0.5749], ["O", 0.4504, 0.1958, 0.5054], ["Nb", 0.2502, 0.533, 0.4809], ["O", 0.3977, 0.6129, 0.5705], ["O", 0.4726, 0.4659, 0.6193], ["O", 0.4323, 0.7883, 0.5386], ["Sc", 0.5734, 0.0877, 0.5335], ["Sc", 0.7699, 0.7072, 0.5384], ["O", 0.2496, 0.9831, 0.9378], ["O", 0.1901, 0.808, 0.5017], ["Nb", 0.1696, 0.1646, 0.6275], ["Sc", 0.6952, 0.0468, 0.9168], ["O", 0.6809, 0.3716, 0.624], ["O", 0.6108, 0.7415, 0.906], ["O", 0.6511, 0.4456, 0.6931], ["O", 0.1016, 0.1335, 0.4494], ["Sc", 0.3187, 0.1749, 0.54], ["Sc", 0.3593, 0.7595, 0.5913], ["O", 0.3658, 0.8982, 0.4643], ["O", 0.8723, 0.3251, 0.9857], ["N", 0.6966, 0.1594, 0.969], ["Nb", 0.7543, 0.632, 0.7901], ["O", 0.84, 0.4328, 0.8667], ["Sc", 0.1361, 0.8674, 0.6092], ["O", 0.8728, 0.3497, 0.7193], ["O", 0.4614, 0.7953, 0.9651], ["N", 0.1279, 0.6107, 0.9661], ["Sc", 0.3141, 0.9016, 0.519], ["O", 0.8254, 0.3306, 0.798], ["O", 0.7859, 0.7904, 0.592], ["Sc", 0.8702, 0.9552, 0.5701], ["Sc", 0.9468, 0.1992, 0.569], ["N", 0.3967, 0.8696, 0.8909], ["O", 0.0264, 0.4017, 0.824], ["O", 0.0586, 0.5425, 0.6858], ["Nb", 0.5166, 0.8648, 0.9234], ["O", 0.1572, 0.619, 0.4476], ["Sc", 0.0323, 0.8117, 0.5187], ["Nb", 0.3545, 0.4616, 0.5799], ["Nb", 0.5262, 0.3286, 0.519], ["O", 0.1153, 0.223, 0.5821], ["N", 0.6501, 0.6846, 0.7504], ["O", 0.0043, 0.433, 0.5545], ["O", 0.1052, 0.217, 0.8705], ["O", 0.9738, 0.0561, 0.5424], ["O", 0.84, 0.0992, 0.598], ["O", 0.7297, 0.0151, 0.538], ["O", 0.618, 0.6598, 0.5519], ["O", 0.8641, 0.0547, 0.913], ["O", 0.23, 0.4804, 0.6064], ["Nb", 0.4194, 0.0174, 0.6023], ["O", 0.268, 0.9732, 0.8475], ["Nb", 0.4953, 0.6447, 0.5235], ["O", 0.5991, 0.0126, 0.481], ["O", 0.5022, 0.8247, 0.7195], ["O", 0.8493, 0.8164, 0.8813], ["O", 0.2905, 0.9106, 0.5842], ["O", 0.4353, 0.563, 0.7838], ["O", 0.8578, 0.8492, 0.5223], ["Nb", 0.8097, 0.4376, 0.6035], ["O", 0.4735, 0.1208, 0.8551], ["O", 0.6569, 0.2586, 0.8272], ["O", 0.5342, 0.0258, 0.678], ["Nb", 0.5703, 0.529, 0.6539], ["N", 0.8897, 0.3979, 0.6467], ["O", 0.5657, 0.6124, 0.4728], ["O", 0.8951, 0.1635, 0.8452], ["N", 0.5942, 0.3609, 0.4741], ["O", 0.2139, 0.0455, 0.5239], ["O", 0.4407, 0.8715, 0.6312], ["O", 0.6729, 0.7919, 0.4937], ["O", 0.6766, 0.9576, 0.7376], ["O", 0.4765, 0.5598, 0.6915], ["O", 0.2835, 0.3415, 0.8931], ["Nb", 0.0062, 0.6576, 0.6588], ["O", 0.6795, 0.4885, 0.78], ["O", 0.8432, 0.4139, 0.4807], ["Sc", 0.6999, 0.8054, 0.8614], ["Nb", 0.7656, 0.3356, 0.6805], ["Sc", 0.6625, 0.0969, 0.7061], ["Nb", 0.7375, 0.9313, 0.4915], ["Nb", 0.7401, 0.7311, 0.6378], ["O", 0.3302, 0.4208, 0.4564], ["O", 0.1026, 0.4608, 0.8946], ["Nb", 0.7733, 0.2881, 0.9483], ["O", 0.0044, 0.6369, 0.8824], ["O", 0.8856, 0.2687, 0.9096], ["O", 0.4194, 0.0297, 0.5468], ["N", 0.7324, 0.1921, 0.6646], ["O", 0.9931, 0.6038, 0.6105], ["Sc", 0.6358, 0.5911, 0.9321], ["O", 0.6956, 0.8681, 0.6611], ["O", 0.0188, 0.6429, 0.5269], ["Nb", 0.3925, 0.4161, 0.9221], ["O", 0.6195, 0.9412, 0.8781], ["O", 0.7247, 0.5741, 0.6269], ["O", 0.6914, 0.2178, 0.893], ["O", 0.0612, 0.3982, 0.746], ["Nb", 0.1071, 0.3655, 0.5203], ["O", 0.8285, 0.635, 0.4889], ["O", 0.7426, 0.6356, 0.8462], ["O", 0.1108, 0.0287, 0.6307], ["O", 0.5445, 0.011, 0.9443], ["O", 0.0929, 0.7794, 0.6564], ["Nb", 0.9515, 0.4236, 0.7806], ["O", 0.0178, 0.8628, 0.5728], ["O", 0.4768, 0.3734, 0.8547], ["Nb", 0.1509, 0.6079, 0.9123], ["O", 0.859, 0.7065, 0.6706], ["Nb", 0.812, 0.2738, 0.8552], ["O", 0.4759, 0.4785, 0.5298], ["Nb", 0.6619, 0.3286, 0.7794], ["Nb", 0.0823, 0.0938, 0.502], ["Sc", 0.0233, 0.3807, 0.6913], ["O", 0.7625, 0.9197, 0.9491], ["Nb", 0.2349, 0.905, 0.8932], ["O", 0.0489, 0.9661, 0.8999], ["Nb", 0.6185, 0.8387, 0.7652], ["N", 0.4823, 0.2688, 0.9256], ["O", 0.0718, 0.1376, 0.9638], ["Sc", 0.5431, 0.5476, 0.746], ["N", 0.0619, 0.4485, 0.48], ["O", 0.5139, 0.358, 0.7717], ["Nb", 0.9125, 0.9021, 0.9189], ["N", 0.2273, 0.4798, 0.5328], ["N", 0.8939, 0.5749, 0.783], ["O", 0.3518, 0.6403, 0.4885], ["O", 0.2471, 0.3843, 0.8184], ["O", 0.5155, 0.8811, 0.8011]]}, "definitions": "The barrier for holes is the channel's valence edge less the insulator's, and that for electrons is the insulator's conduction edge less the channel's. By our own rule, the glass's valence edge passes over one filled level for every 20 anions, which in oxides usually puts it 0.2 to 0.7 eV under the highest, and with nitrogen can put it further. Its conduction edge passes over up to as many empty levels that are spread over fewer than ten atoms.", "run_times": ["r²SCAN and HSE06 on the channel's crystal in our DFT code (8 atoms): 52 s on 16 vCPUs (AMD EPYC).", "melt, quench and vibrations of the glass with PET-MAD, 6 runs (105 atoms): 1,361 to 3,015 s each on 4 vCPUs (AMD EPYC, Intel Xeon).", "r²SCAN relaxation of the glass in our DFT code, 6 runs (105 atoms): 196 to 977 s each on 16 vCPUs (AMD EPYC, Intel Xeon).", "levels of the glass in our DFT code, once with HSE06 and twice with dielectric-dependent PBE0, 6 runs (105 atoms): 303 to 821 s each on 16 vCPUs (AMD EPYC, Intel Xeon).", "melt and quench of the insulator on the channel with PET-MAD, 10 runs (249 atoms): 720 to 1,982 s each on 16 vCPUs (AMD EPYC, Intel Xeon).", "r²SCAN relaxation of the stack in our DFT code, 10 runs (249 atoms): 350 to 1,482 s each on 16 vCPUs (AMD EPYC, Intel Xeon)."]}